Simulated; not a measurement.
{"formula": "Er2Mo2C3", "space_group": "C2/m", "property": "orbital make-up of the electronic states", "method": {"name": "r²SCAN, with Löwdin's projections of the states", "program": "our DFT code", "known_error": "In our tests on 61 crystals, our DFT code and VASP agreed within 0.05 eV on a centre and 1 point on a share nine times in ten, but another choice of orbitals often changes a share by 10 to 60% of itself, and typically moves a centre by 0.1 eV, or by 0.3 for an early metal's d and 0.7 for a metal's p."}, "notes": ["Our DFT code projects the states on free atoms' orbitals, made orthogonal by Löwdin's method, and our own script averages over energy, so counts and shares are approximate.", "A shell's centre is the mean energy of the middle 80% of its filled states, over all its element's atoms, and its marks are the means around their 10% and 90% points. Its count includes its share of the bonds, so a formally empty shell has one too.", "Energies are from the Fermi level, and states are counted down to −17 eV. A shell may have gaps between its marks, so its centre is a mean and needn't be a level. Weight in a distant band can pull a mark far out, and the centre too.", "Densities of states are of both spins, and are converged to about 5%, except beside narrow peaks and in dips. Those at the Fermi level are averaged over about 0.1 eV, so beside a steep edge they take in its tail.", "The rest of the states lies in shells that aren't named, such as most elements' outer s, or in no orbital, as between the atoms. Most metals' empty p shells aren't projected on, so their neighbours' counts and shares take in part of that weight.", "The d shell of Er is wide enough to take in part of the neighbours' states, so its weight in the filled states and at the Fermi level can be too high.", "The remaining notes are on the crystal's structure and ground state.", "Er is calculated as trivalent, with its 4f electrons held in the core, so their moment and levels are left out. Its PAW file is pslibrary's, regenerated with an added f projector that was set by agreement with VASP."], "structure": {"cell": {"a": 11.245, "b": 3.363, "c": 5.64, "beta": 108.21}, "sites": [["Er", "4i", 0.3856, 0, 0.6805], ["Mo", "4i", 0.1494, 0, 0.8725], ["C", "2a", 0, 0, 0], ["C", "4i", 0.2713, 0, 0.244]], "relaxed_in": "r²SCAN", "starting_structure": "a calculated one from the Materials Project"}, "values": {"filled_shells": {"Er 5d": {"electrons_per_atom": 2.0, "centre_eV": null, "lower_mark_eV": null, "upper_mark_eV": -0.6}, "Mo 4d": {"electrons_per_atom": 5.0, "centre_eV": -3.37, "lower_mark_eV": null, "upper_mark_eV": -0.8}, "C 2p": {"electrons_per_atom": 3.2, "centre_eV": -3.71, "lower_mark_eV": -5.3, "upper_mark_eV": -1.7}}, "states_at_the_fermi_level_per_eV_per_atom": 0.35, "mean_states_per_eV_per_atom_in_ranges_from_the_fermi_level": {"−1.5 to 0 eV": 0.49, "−0.3 to 0 eV": 0.36, "0 to 0.3 eV": 0.28, "0 to 1.5 eV": 0.39}, "shares_at_the_fermi_level_percent": {"Mo 4d": 53, "Er 5d": 27, "C 2p": 15, "the rest": 5}, "states_at_the_fermi_level_per_eV_per_atom_of_its_element": {"Er 5d": 0.33, "Mo 4d": 0.64, "C 2p": 0.12}}, "ground_state": {"method": "r²SCAN", "program": "our DFT code", "energy_above_hull_meV_per_atom": 34, "magnetic_order_without_4f_moments": "none"}, "notes_on_the_results": {"notes": ["Part of Er 5d lies far down, among the s bands, which pull its lower mark down to −9.6 eV, and can pull its centre too, which comes out at −3.16 eV, so neither is given as a value.", "Part of Mo 4d lies far down, among the s bands, which pull its lower mark down to −7.9 eV, so that isn't given as a value.", "Within 1.5 eV of the Fermi level the density of states, per eV and atom and averaged over about 0.1 eV, is highest (0.80) at −1.30 eV. It stays above half of that from −1.78 to −0.63 eV, which reaches beyond those 1.5 eV. Within 1.5 eV of the Fermi level it is lowest (0.24) at +0.15 eV.", "The remaining notes are on the crystal's structure and ground state.", "The crystal lies 34 meV per atom above another structure of this formula, a measured one (COD 1521829) in space group C2/m too but with its atoms arranged differently."]}, "run_times": {"this_property": ["Our DFT code, r²SCAN single point with density of states (7 atoms, 847 k-points, 4,800-point k-mesh for the density of states): 42 s on 16 vCPUs (AMD EPYC)."]}}